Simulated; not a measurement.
{"formula": "SrEuNb4O12", "space_group": "Amm2", "property": "relaxed structure and formation energy", "method": {"name": "r²SCAN", "program": "dft", "known_error": "On oxides and halides in our tests, it missed measured formation enthalpies by 0.07 eV per atom and volumes by 1% on average. Its competing phases and elements may have used any of our builds. Put on one zero, their energies agreed within 0.13 meV per atom in nine of ten, but about one magnetic run in fifty ended in another state."}, "notes": ["DFT took every step of the relaxation. No distortion of lower symmetry was looked for, except any that an order of spins or orbitals brings, so the crystal may be unstable against one.", "The hull is built from a list of measured and predicted phases of these elements, in the same method. Most of those were relaxed by a learned potential and then loosely by DFT, which in a few left the potential's cell as it was.", "In our tests the cohesive energies of 22 transition metals missed by 0.4 eV per atom on average, and a compound carries its elements' errors in proportion.", "The states at the Fermi level are averaged over about 0.1 eV.", "A label such as O1 counts that element's sites, in the structure's order.", "Our list of phases has no other structure of this formula, so none was compared.", "r²SCAN can make the volume of a compound of divalent Eu 5% too small.", "r²SCAN can choose the wrong magnetic order in a metal."], "caution": "Some of these results are doubtful; see the notes after them.", "structure": {"cell": {"a": 7.797, "b": 7.848, "c": 8.029}, "sites": [["Sr", "2a", 0, 0, 0.0003], ["Eu", "2b", 0.5, 0, 0.504], ["Nb", "8f", 0.2504, 0.25, 0.7569], ["O", "4c", 0.2163, 0, 0.7479], ["O", "4c", 0.2884, 0, 0.2499], ["O", "4d", 0, 0.2161, 0.2352], ["O", "4e", 0.5, 0.2119, 0.7316], ["O", "8f", 0.2529, 0.249, 0.492]], "relaxed_in": "r²SCAN", "before_relaxation": {"source": "a calculated one from the Materials Project", "space_group": "Amm2", "cell": {"a": 8.016, "b": 7.95, "c": 8.026}, "sites": [["Sr", "2a", 0, 0, 0], ["Eu", "2b", 0.5, 0, 0.4818], ["Nb", "8f", 0.2503, 0.2486, 0.7407], ["O", "4c", 0.2194, 0, 0.772], ["O", "4c", 0.2796, 0, 0.2169], ["O", "4d", 0, 0.2211, 0.2362], ["O", "4e", 0.5, 0.2187, 0.74], ["O", "8f", 0.2544, 0.2192, 0.4911]]}}, "values": {"formation_energy_eV_per_atom": -3.056, "energy_above_hull_meV_per_atom": 77, "cohesive_energy_eV_per_atom": 6.6, "band_gap_eV": 0.0, "states_at_fermi_level_per_eV_per_atom": 0.27, "unenhanced_sommerfeld_coefficient_mJ_per_K2_per_mol_of_atoms": 0.63, "density_g_per_cm3": 5.43, "volume_Å3_per_atom": 13.65, "magnetic_order": "ferromagnetic", "kind_of_order_is_decided_in_this_method": false, "net_moment_μB_per_formula_unit": 6.85, "dimensions_of_bonding": 3, "is_polar": true, "nearest_neighbours_Å": {"Nb–O": 1.89, "Eu–O": 2.47, "Sr–O": 2.54}, "neighbours": {"Sr": "12 O at 2.54 to 3.08 Å [SrO₁₂ cuboctahedron]", "Eu": "12 O at 2.47 to 3.15 Å [EuO₁₂ cuboctahedron]", "Nb": "6 O (1 at 1.89, 4 at 1.98 and 1 at 2.13 Å) [NbO₆ octahedron, uneven bonds, angles 84 to 96°]", "O1": "2 Nb at 1.98 Å (164° apart), 1 Sr at 2.64 Å and 1 Eu at 2.95 Å", "O2": "2 Nb at 1.98 Å (163° apart), 1 Eu at 2.62 Å and 1 Sr at 3.01 Å", "O3": "2 Nb at 1.98 Å (162° apart) and 2 Sr at 2.54 and 3.08 Å", "O4": "2 Nb at 1.98 Å (159° apart) and 2 Eu at 2.47 and 3.15 Å", "O5": "2 Nb at 1.89 and 2.13 Å (179° apart), 1 Eu at 2.75 Å and 1 Sr at 2.79 Å"}, "shortest_distances_of_other_pairs_Å": {"Sr–Nb": 3.39, "Eu–Nb": 3.4, "Nb–Nb": 3.89}, "lowest_mixture_of_other_formulas": [{"formula": "EuNb2O6", "space_group": "Pnma", "share_of_atoms": 0.5, "formation_energy_eV_per_atom": -3.135, "structure_is_by_analogy": true}, {"formula": "SrNb2O6", "space_group": "P2_1/c", "share_of_atoms": 0.5, "formation_energy_eV_per_atom": -3.131, "structure_is_from": "the Materials Project"}], "energy_above_that_mixture_meV_per_atom": 77}, "notes_on_the_results": {"notes": ["Another state ties with parallel spins, which are shown by convention.", "Through its 12 O, Sr shares faces with 8 Nb, and corners with 4 Sr and 8 Eu. Through its 12 O, Eu shares faces with 8 Nb, and corners with 8 Sr and 4 Eu. Through its 6 O, Nb shares faces with 2 Sr and 2 Eu, and corners with 6 Nb (Nb–O–Nb 159 to 179°).", "The formation energy is relative to fcc Sr (ferromagnetic in r²SCAN, unlike the real metal; the moments lower that metal by about 8 meV per Sr atom), distorted bcc Eu (antiferromagnetic in r²SCAN), bcc Nb and O₂ molecules.", "The magnetic order is undecided, since the lowest states are too close to rank with confidence.", "It has no gap, as the valence and conduction bands overlap, by at least 0.16 eV. r²SCAN puts europium's filled 4f states too high, which often closes a gap, and then makes its magnetic order unreliable. In that functional the crystal's electrons nearly fill whole bands, so the real one may well be a semiconductor."]}, "run_times": {"relaxation_and_ground_state": ["r²SCAN single point, 8 runs (18 atoms, spin-polarised): from 13 s to 18 s (both of those: 32 k-points) on 4 vCPUs (AMD EPYC), summing to 2.2 min.", "r²SCAN single point, 16 runs (spin-polarised): from 7 s (18 atoms, 72 k-points, light settings) to 71 s (36 atoms, 432 k-points) on 16 vCPUs (AMD EPYC), summing to 4.4 min.", "r²SCAN relaxation, 3 runs (18 atoms, spin-polarised): from 15 s (72 k-points, 6 steps) to 37 s (150 k-points, 9 steps) on 16 vCPUs (AMD EPYC), summing to 79 s.", "r²SCAN single point, 4 runs (spin-polarised): from 19 s (36 atoms, 36 k-points, light settings) to 6.3 min (36 atoms, 432 k-points) on 16 vCPUs (AMD EPYC), summing to 9.3 min.", "r²SCAN single point with band energies, 2 runs (18 atoms, 864 k-points, spin-polarised): 44 s (bands at 8 k-points) and 63 s (bands at 154 k-points) on 16 vCPUs (AMD EPYC).", "Together these used 4.6 vCPU-hours."]}}